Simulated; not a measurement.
{"formula": "MnAl2Te4", "space_group": "I-42m", "property": "infrared spectrum", "method": {"name": "r²SCAN+rVV10, from the harmonic vibrations at Γ and the Born charges, with those charges from Berry phases, and with the electronic permittivity in PBEsol+U (U = 3.9 eV on Mn)", "program": "dft", "known_error": "In our tests of r²SCAN on 200 measured infrared and Raman lines of 41 crystals, half of the frequencies were within 1.6% and nine in ten within 7%, soft ones worst, but no intensity was compared with a measurement; none of those tests was on a magnet."}, "notes": ["By symmetry, the optical modes are 2A1 + 2B1, seen in Raman spectra alone; 3B2 + 5E, seen in both Raman and infrared spectra; and A2, seen in neither.", "Only a few kinds of bond are examined in naming a mode's motion, so it may also stretch others.", "The magnetic order has less symmetry than the atoms, and the modes are averaged over its domains, so any splitting that it causes is left out.", "The lines are at their harmonic, transverse frequencies. Stability away from Γ wasn't calculated. Intensities are areas, averaged over directions and for a mole of the formula as it's written. A relative one has the largest as 100, and is null where symmetry forbids the line. Brackets give the direction of the field that is absorbed. Only the main shares of the kinetic energy are given.", "The values leave out spin–orbit coupling.", "The remaining notes are on the crystal's structure and ground state.", "A real form can lie above another if it is made at high pressure or temperature. DFT can also misrank two forms, as r²SCAN puts rutile above anatase, and hcp Co above bcc.", "Without a U, the gap in r²SCAN+rVV10 of a compound with moments on an open d shell can be several times too narrow.", "With spin–orbit coupling a gap in r²SCAN+rVV10 is usually too narrow, so it needn't be nearer the real one than the gap without.", "r²SCAN+rVV10 can choose the wrong magnetic order, or give one to a crystal that really has none."], "caution": "Some of these results are doubtful; see the notes after them.", "structure": {"cell": {"a": 5.928, "c": 12.443}, "sites": [["Mn", "2a", 0, 0, 0], ["Al", "4d", 0, 0.5, 0.25], ["Te", "8i", 0.2306, 0.2306, 0.3783]], "relaxed_in": "r²SCAN+rVV10", "starting_structure": "a calculated one from the Materials Project"}, "values": {"infrared_active_lines": 8, "strongest_line_cm-1": 272, "its_intensity_km_per_mol": 1120, "total_intensity_km_per_mol": 1794, "highest_polar_longitudinal_frequency_cm-1": 370, "lines": [{"frequency_cm-1": 61, "symmetry": "E (⊥ c)", "relative_intensity": 0, "raman_active": true, "kinetic_energy": "Te 81%"}, {"frequency_cm-1": 83, "symmetry": "B1", "relative_intensity": null, "raman_active": true, "kinetic_energy": "Te 84%, Al 16%"}, {"frequency_cm-1": 83, "symmetry": "E (⊥ c)", "relative_intensity": 0, "raman_active": true, "kinetic_energy": "Te 86%"}, {"frequency_cm-1": 86, "symmetry": "B2 (∥ c)", "relative_intensity": 0, "raman_active": true, "kinetic_energy": "Te 78%, Mn 22%"}, {"frequency_cm-1": 102, "symmetry": "A1", "relative_intensity": null, "raman_active": true, "kinetic_energy": "Te 100%"}, {"frequency_cm-1": 137, "symmetry": "A2", "relative_intensity": null, "raman_active": false, "kinetic_energy": "Te 100%"}, {"frequency_cm-1": 141, "symmetry": "A1", "relative_intensity": null, "raman_active": true, "kinetic_energy": "Te 100%"}, {"frequency_cm-1": 188, "symmetry": "B2 (∥ c)", "relative_intensity": 13, "raman_active": true, "kinetic_energy": "Mn 69%, Te 31%", "motion": "stretches Mn–Te"}, {"frequency_cm-1": 195, "symmetry": "E (⊥ c)", "relative_intensity": 9, "raman_active": true, "kinetic_energy": "Mn 72%, Te 27%", "motion": "stretches Mn–Te"}, {"frequency_cm-1": 272, "symmetry": "E (⊥ c)", "relative_intensity": 100, "raman_active": true, "kinetic_energy": "Al 83%, Te 17%", "motion": "stretches Al–Te"}, {"frequency_cm-1": 285, "symmetry": "B1", "relative_intensity": null, "raman_active": true, "kinetic_energy": "Al 84%, Te 16%", "motion": "stretches Al–Te"}, {"frequency_cm-1": 303, "symmetry": "E (⊥ c)", "relative_intensity": 5, "raman_active": true, "kinetic_energy": "Al 93%", "motion": "stretches Al–Te"}, {"frequency_cm-1": 355, "symmetry": "B2 (∥ c)", "relative_intensity": 32, "raman_active": true, "kinetic_energy": "Al 91%", "motion": "stretches Al–Te"}]}, "ground_state": {"method": "r²SCAN+rVV10", "program": "dft", "energy_above_hull_meV_per_atom": 10, "magnetic_order": "antiferromagnetic"}, "notes_on_the_results": {"notes": ["HSE06 gave no electronic permittivity. The response to a field didn't converge with the k-points of our usual mesh, and no finer one was run. So PBEsol stood in for HSE06, with a U of 3.9 eV on Mn. In our tests PBEsol+U's value was 8 to 34% above HSE06's in seven magnets, and 81% in one with a narrow gap, so it doesn't compare well with another crystal's in HSE06.", "The Born charges, as means over directions and each element's atoms, are 1.78 for Mn, 2.45 for Al and −1.67 for Te. A line's dipole needn't follow from the mean Born charges, since their principal values run from 1.53 to 2.28 for Mn and from −2.24 to −0.81 for Te.", "The remaining notes are on the crystal's structure and ground state.", "The crystal lies 10 meV per atom above another structure of this formula, one built by analogy with a form of MnIn₂Te₄, in space group I-4."]}, "run_times": {"this_property": ["r²SCAN+rVV10 finite-difference Γ-point phonons with their ground state (14 atoms, 50 k-points, spin-polarised): 38 min on 16 vCPUs (AMD EPYC).", "r²SCAN+rVV10 single point with Berry-phase polarisation, 22 runs (14 atoms, 5×5×5 k-mesh, spin-polarised): 2.3 to 4.1 min each on 16 vCPUs (AMD EPYC), summing to 78 min.", "HSE06 single point (14 atoms, 15 k-points, spin-polarised): 42 s on 16 vCPUs (AMD EPYC).", "HSE06 DFPT permittivity and Born charges with their ground state (14 atoms, 15 k-points, spin-polarised): 37 min on 32 vCPUs (AMD EPYC).", "PBEsol+U single point (14 atoms, 24 k-points, spin-polarised): 18 s on 4 vCPUs (AMD EPYC).", "PBEsol+U single point (14 atoms, 98 k-points, spin-polarised): 18 s on 16 vCPUs (AMD EPYC).", "PBEsol+U single point with band energies, 3 runs (14 atoms, 98 k-points, spin-polarised): from 17 s (bands at 15 k-points) to 37 s (bands at 64 k-points) on 16 vCPUs (AMD EPYC), summing to 82 s.", "PBEsol+U DFPT permittivity and Born charges with their ground state (14 atoms, 15 k-points, spin-polarised): 66 s on 16 vCPUs (AMD EPYC).", "PBEsol+U DFPT permittivity and Born charges with their ground state (14 atoms, 64 k-points, 600-point k-mesh for the field's response in a reduced basis, spin-polarised): 12 min on 32 vCPUs (Intel Xeon).", "Together these used 58 vCPU-hours."]}}